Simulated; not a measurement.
{"formula": "Ba3Co(CN)3", "space_group": "P6_3/m", "property": "refractive index and optical absorption", "method": {"name": "r²SCAN by independent particles, moved to HSE06's gap, without excitons, local fields, phonons or spin–orbit coupling", "program": "dft", "known_error": "In our tests on 54 crystals with direct gaps over 1.2 eV, it missed the refractive index measured below the gap by 3% on average, while Abbe numbers were about a quarter too high, and absorption near the edge was often only half the measured."}, "notes": ["The onsets share the error of HSE06's gap. In our tests on eight compounds of Cr, Fe, Co or Ni without moments, HSE06's gap was always wider than the measured one, by 0.5 to 2.3 eV, about as much as it lay above plain r²SCAN's.", "Coordinates of k are in the reciprocal axes of the conventional cell."], "caution": "Some of these results are doubtful; see the notes after them.", "structure": {"cell": {"a": 9.069, "c": 5.775}, "sites": [["Ba", "6h", 0.3775, 0.0691, 0.25], ["Co", "2c", "1/3", "2/3", 0.25], ["C", "6h", 0.156, 0.6941, 0.25], ["N", "6h", 0.0317, 0.7155, 0.25]], "relaxed_in": "r²SCAN", "starting_structure": "a calculated one from the Materials Project"}, "values": {"refractive_index_at_long_wavelengths": 2.61, "electronic_permittivity": 6.83, "refractive_index_at_589_nm": 3.75, "refractive_index_at_589_nm_by_polarisation": {"across c": 4.16, "along c": 2.8}, "birefringence_at_long_wavelengths": 0.473, "birefringence_at_589_nm": 1.364, "abbe_number": null, "onset_of_direct_absorption_at_1_per_μm_eV": 1.87, "onset_above_band_gap_eV": 0.69, "onset_of_direct_absorption_at_10_per_μm_eV": 2.06, "direct_absorption_at_589_nm_per_μm": 14, "efficiency_of_an_ideal_solar_cell_0.5_μm_thick_by_direct_absorption_percent": 14.2}, "ground_state": {"method": "r²SCAN", "program": "dft", "energy_above_hull_meV_per_atom": 0, "magnetic_order": "none"}, "notes_on_the_results": {"notes": ["Every transition is moved up by 0.38 eV, which makes the least direct gap 1.75 eV, as in HSE06. The band gap in HSE06 is 1.18 eV, and without phonons nothing is absorbed between the two.", "The transition across r²SCAN's least direct gap, at a point near k = (0, 0, 0.27), is forbidden or nearly so: its Kane energy 2|p|²/m is under 0.01 eV. The first transition at that point whose mean Kane energy is 1 eV or more lies 1.28 eV higher.", "Some polarisation reaches 1 per μm at 1.86 eV, and at 1.98 eV all of them do, a spread of 0.12 eV. By axis, it is first reached at 1.86 eV across c and 1.98 eV along c.", "Up to 9 eV, the mean ε₂, smoothed, has peaks of 8.8 at 3.0 eV, 8.3 at 4.2 eV and 2.8 at 8.3 eV.", "Light of 589 nm lies above the direct gap, so the index there is the real part of a complex one, which we haven't tested and which can change fast with the wavelength. The mean index doesn't rise from 656 nm to 486, where it is 3.38 and 3.12, so it has no Abbe number.", "Sunlight (AM1.5G) offers 41.0 mA/cm² above the band gap of 1.18 eV, of which a film 500 nm thick on a mirror, with no reflection at its front, absorbs 17.9 by direct transitions. With only the radiative loss of a perfect absorber with that gap, a film's efficiency would be 14.2%. With so indirect a gap a real film also absorbs with a phonon's help, as silicon does, and could be far more efficient.", "If this gap lies between the filled and the empty d levels of Co, HSE06 may overstate it, since in pyrite it sets such levels over 1 eV farther apart than GW does (Zhang and Jiang, 2021, Front. Chem. 9, 747972). The onsets would then be too high, and the index too low.", "The remaining notes are on the crystal's structure and ground state.", "At its size, the gap in r²SCAN is typically 20 to 40% too narrow, by our tests, and can be under half the real one."]}, "run_times": {"this_property": ["HSE06 single point with band energies (20 atoms, 45 k-points, bands at 5 k-points): 35 s on 16 vCPUs (AMD EPYC).", "HSE06 single point (20 atoms, 45 k-points): 1.8 min on 16 vCPUs (AMD EPYC).", "r²SCAN single point with independent-particle optics, 2 runs (20 atoms, 96 k-points): 43 s (1 k-point for the optics, 69 empty bands) and 23 min (119 empty bands) on 4 vCPUs (AMD EPYC).", "Together these used 2.2 vCPU-hours."]}}